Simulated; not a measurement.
{"formula": "C8H18N3OP", "space_group": "P-1", "property": "spin–orbit splittings at the band edges", "method": {"name": "r²SCAN with spin–orbit coupling", "program": "dft", "known_error": "In our tests on 11 semiconductors with no atom heavier than tellurium, r²SCAN's split-off energies were typically 5% under the measured ones (in Carrier and Wei, arXiv:cond-mat/0403409), while its gaps are usually too narrow, and its spin splittings have had only one test against measurement (Sakano et al., arXiv:1205.3005)."}, "notes": ["The bands, and so the gap, were made self-consistent with spin–orbit coupling, with no atom moved.", "The crystal has an inversion, which with time reversal keeps every level twofold, so no band's spins are split.", "Coordinates of k are in the reciprocal axes of the conventional cell.", "The remaining notes are on the crystal's structure and ground state.", "In a crystal of molecules, the gap in r²SCAN+rVV10 was typically 35 to 45% narrower than by G₀W₀ in our tests."], "values": {"r²SCAN_gap_without_the_coupling_eV": 5.59, "r²SCAN_gap_with_the_coupling_eV": 5.59, "valence_top_at": "zone-boundary point k = (0.5, −0.5, 0)", "conduction_bottom_at": "near k = (0.04, 0.08, 0)", "valence_spin_splitting_meV": 0, "valence_spin_splitting_coefficient_α_eV_Å": 0, "conduction_spin_splitting_meV": 0, "conduction_spin_splitting_coefficient_α_eV_Å": 0}, "structure": {"cell": {"a": 5.212, "b": 9.413, "c": 11.147, "alpha": 95.77, "beta": 96.79, "gamma": 102.12}, "sites": [["C", "2i", 0.0406, 0.3108, 0.4649], ["C", "2i", 0.091, 0.4449, 0.8171], ["C", "2i", 0.1824, 0.2248, 0.3844], ["C", "2i", 0.2098, 0.3181, 0.8485], ["C", "2i", 0.2516, 0.3053, 0.9827], ["C", "2i", 0.2759, 0.098, 0.4292], ["C", "2i", 0.3323, 0.3112, 0.298], ["C", "2i", 0.3843, 0.2619, 0.7675], ["H", "2i", 0.0519, 0.4434, 0.7187], ["H", "2i", 0.0477, 0.7548, 0.4688], ["H", "2i", 0.0966, 0.5623, 0.1466], ["H", "2i", 0.0613, 0.2776, 0.0166], ["H", "2i", 0.1152, 0.6536, 0.5906], ["H", "2i", 0.179, 0.4088, 0.514], ["H", "2i", 0.1956, 0.349, 0.2333], ["H", "2i", 0.2223, 0.5498, 0.8568], ["H", "2i", 0.2198, 0.9593, 0.9665], ["H", "2i", 0.2457, 0.0705, 0.5195], ["H", "2i", 0.361, 0.4104, 0.033], ["H", "2i", 0.4101, 0.9624, 0.8531], ["H", "2i", 0.3614, 0.2221, 1.0036], ["H", "2i", 0.4438, 0.2466, 0.2469], ["H", "2i", 0.4472, 0.0702, 0.3937], ["H", "2i", 0.4305, 0.3147, 0.6879], ["H", "2i", 0.4704, 0.408, 0.3491], ["H", "2i", 0.4649, 0.7902, 0.192], ["P", "2i", 0.0038, 0.016, 0.7962], ["O", "2i", 0.234, 0.9867, 0.1407], ["N", "2i", 0.0315, 0.0745, 0.3424], ["N", "2i", 0.107, 0.185, 0.7611], ["N", "2i", 0.2214, 0.9462, 0.8744]], "relaxed_in": "r²SCAN+rVV10", "starting_structure": "a measured one from the Crystallography Open Database"}, "ground_state": {"method": "r²SCAN+rVV10", "program": "dft", "energy_above_hull_meV_per_atom": 145, "magnetic_order": "none"}, "notes_on_the_results": {"notes": ["Without the coupling, the valence edge at the zone-boundary point k = (0.5, −0.5, 0) has three levels within 137 meV. With it, the second pair of levels there lies 113 meV lower than the first, and the third 137 meV lower. The closest fit to one threefold level has a split-off energy of 1.5 meV. That doesn't count as a value, since unrelated levels can fit so small an energy by chance.", "Without the coupling, the conduction edge isn't a threefold level that lies clear of the other bands, so it gets no split-off energy.", "The remaining notes are on the crystal's structure and ground state.", "Its volume ends 8% smaller than in the measured structure from which it began. The calculation leaves out thermal and zero-point expansion."]}, "run_times": {"this_property": ["r²SCAN single point, 2 runs (62 atoms): 7 s (20 k-points) and 18 s (84 k-points) on 16 vCPUs (AMD EPYC).", "r²SCAN single point with band energies, 2 runs (62 atoms, 20 k-points): 12 s (bands at 30 k-points) and 22 s (bands at 98 k-points) on 16 vCPUs (AMD EPYC).", "r²SCAN+SOC single point with band energies (62 atoms, 20 k-points, with a search for the band edges over many further k-points): 23 s on 16 vCPUs (AMD EPYC).", "Together these used 22 vCPU-minutes."]}}